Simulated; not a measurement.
{"formula": "VFeRu2", "space_group": "Fm-3m", "property": "magnetic moments under pressure", "method": {"name": "r²SCAN, from cells of slightly less and more volume with the shape and atoms relaxed, at 0 K", "program": "dft", "known_error": "In our tests of r²SCAN on three strongly magnetic metals, the net moment's fall with pressure was within 12% of the measured one in two of them, but three times too small in YFe₂, and in 29 crystals whose d ln m/d ln V was 1 or more, another meta-GGA found no magnetic order in half, and typically differed by a factor of two in the rest."}, "notes": ["The remaining notes are on the crystal's structure and ground state.", "r²SCAN can give a metal moments that are too large, or that the real one lacks, and can choose the wrong order."], "structure": {"cell": {"a": 5.964}, "sites": [["V", "4a", 0, 0, 0], ["Fe", "4b", 0.5, 0.5, 0.5], ["Ru", "8c", 0.25, 0.25, 0.25]], "relaxed_in": "r²SCAN", "starting_structure": "a calculated one from the Materials Project"}, "values": {"log_moment_slope_with_log_volume": 0.4, "hydrostatic_bulk_modulus_GPa": 254}, "ground_state": {"method": "r²SCAN", "program": "dft", "energy_above_hull_meV_per_atom": 0, "magnetic_order": "ferromagnetic"}, "notes_on_the_results": {"notes": ["With 2% less and more volume (steps of 0.02 in ln V), and the shape and atoms relaxed, in the same magnetic order, the pressure changes by +5.31 and −4.85 GPa, which is a bulk modulus of 254 GPa.", "The integral of the spin density's size, which is 1.26 μB per atom, changes by −0.78% when squeezed and by +0.81% when stretched, so d ln m/d ln V is 0.40. The net moment changes by −0.017 and +0.016 μB per formula unit."]}, "run_times": {"this_property": ["r²SCAN relaxation in a fixed cell, 3 runs (4 atoms, 16×16×16 k-mesh, spin-polarised, 1 step): 6 to 7 s each on 16 vCPUs (AMD EPYC), summing to 20 s."]}}